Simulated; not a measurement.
{"defect": "a vacancy of O", "place": "2.3 Å into the amorphous SiO₂ from interface 3, the second interface of SiO₂ with ZrO₂", "stack": "ZrO₂/SiO₂ on Si(001)", "series": ["the O vacancy in a stack of ZrO₂/SiO₂ on Si(001), by its depth at interface 3, the second interface of SiO₂ with ZrO₂"], "model": "The clean cell has 289 atoms and is 10.9 × 10.9 Å in the plane. It repeats 16 Å of Si, 6 Å of amorphous SiO₂, 10 Å of amorphous ZrO₂ and 6 Å of amorphous SiO₂, with no vacuum. The cell is a periodic stack of 16 Å of Si(001), at its own r²SCAN lattice in the plane, and 10 Å of amorphous ZrO₂, of about 5.5 g/cm³, with 6 Å of amorphous SiO₂ between them on each side. The channel's two faces have 24 Si–O and 4 Si–H bonds, and 2 Si–Si between their own atoms. The film has just enough oxygen to close every shell. The learned potentials NEP89 and PET-MAD melted the film and cooled it over about 160 ps, with restraints that kept the faces' chosen bonds, the layers and a small dipole, and kept it from crystallising. It was chosen from several such quenches for a clean gap and a weak field in the channel, in r²SCAN, as HfO₂/SiO₂ on Si(001), whose elements were then changed. r²SCAN made and undid 12 defects in it, to let it settle, and relaxed its atoms and its period. A real interface has many local structures, and this is only one model.", "method": "Plane-wave PAW DFT in our DFT code, with waves that fade out about a cutoff of 510 eV and end at 561, the one k-point (¼, ¼, ¼) and 0.01 eV of Gaussian smearing. The meta-GGA r²SCAN and the screened hybrid HSE06 each relaxed all the atoms, at a fixed lattice. The learned potential PET-MAD, which knows no charge, relaxed 48 starts near this site and proposed 16 forms. Rough neutral single points, and then the relaxed states' orbitals, suggested which charges could be stable with the Fermi level between about -1.6 and 2.7 eV on HSE06's scale below. No charge past ±4 was tried, nor past ±2 in a cell that differs from the clean one only by an O atom or an added H. r²SCAN relaxed the likeliest forms, and some that were built by rule, with the charge +2, +1 or 0. In each charge that it held, it also relaxed any new form among the lowest two that another learned potential found from those forms and 32 or more distortions. That search had two rounds, whose starts and forms are counted together, repeats included. The second had more and other distortions, and handed up to twice as many forms to r²SCAN. In the end, in the model of the images, one Gaussian and its dipole were replaced, unless that gave a lower energy, by three Gaussian charges of either sign, at the defect's centre and 4 Å above and below it, which add up to its own and are fitted to the far atoms' potential. The forms were then ranked again. HSE06 relaxed the lowest of them and further starts, with the charge +2, +1 or 0. Each charge's lowest state was then solved again, in every functional, with a free spin and a search for lower electronic states. A charge counts only if it stays at the defect. Its periodic images are removed by this study's own solution of Komsa and Pasquarello's model, with a Gaussian charge and a fitted dipole between layers of calculated permittivity, lined up at the far atoms. As a check, HSE06 relaxed each state again in a cell of twice the area, without that search. A layer's band edges are calculated apart, in the same functional on a k-mesh, and lined up by the potential at its inner atoms. They are the bulk material's, and lack a thin layer's confinement, though a monolayer's are those of the lone sheet. A crystal's have r²SCAN's shift from spin–orbit coupling, which nothing else has, and a glass's lie in the tails of its bands. No energy has vibrations or temperature.", "known_errors": "Against 10 measured levels of dangling bonds at Si and SiC under SiO₂, HSE06 was 0.58 eV off on average (28% of the gap). That failed our check, as it did no better between like cases than predicting no change. On Si its +1/0 levels were on average 0.31 eV too low (28%), and its 0/−1 levels 0.13 eV too high (12%). On SiC those of a C adatom over a second-layer C, which may not be the measured centre, were 2.01 eV too high (62%). Against 46 measured levels of main-group defects in bulk crystals, placed in the middle of such stacks' channels, HSE06 gave a value for 43, and was 0.13 eV off on average (7% of the gap). That missed our marks, but beat predicting no change between like cases. Against 24 measured levels of transition metals placed likewise, HSE06 was 0.18 eV off on average (13% of the gap). That passed our check. Against 9 measured levels in insulators, which are less surely assigned, HSE06 gave a value for 7, and was 0.54 eV off on average (8% of the insulator's calculated gap), mostly too low. That missed our marks, but beat predicting no change between like cases. Against 36 measured valence offsets at insulators, HSE06 was 0.73 eV off on average (36% of their size), mostly too low. That missed our marks, but beat predicting no change between like cases. HSE06's isotropic hyperfine couplings were a median of 22% from 9 measured ones. That missed our marks, but beat predicting no change between like cases. This stack's HSE06 barrier for holes from Si into amorphous SiO₂, as a mean over its interfaces, is 0.61 eV (14%) under the median of 4 laboratories' measurements. This stack's HSE06 barrier for electrons from the valence edge of Si into amorphous SiO₂, as a mean over its interfaces, is 0.63 eV (15%) under the median of 2 laboratories' measurements. A 4×4 k-mesh moved r²SCAN's formation energies of seven defects by up to 0.03 eV (about 1%) in a stack on Si that is 12 Å wide, and a Si vacancy's by 0.18 eV (about 5%) in one of 11 Å. The search for forms had one round unless the method says two, and it can miss a lower one, above all in a glass. After one round, a harder search put some charge over 0.1 eV lower in r²SCAN in 18 of 70 random defects, by 0.55 eV on average (19% of those formation energies) and up to 1.3. After two, a third round did so in 8 of 50 others, by 0.47 eV on average (23% of those formation energies) and up to 1.0. A state with fewer than two unpaired electrons had our DFT code's light search for lower electronic states, and its standard one lowered none of 180 such states. In 139 defects, VASP's r²SCAN levels on the same structures differed by 0.02 eV on average (0.8% of the first layer's HSE06 gap).", "notes": ["In HSE06's charge +2 the stack has rebonded well beyond the defect, and an atom over 5 Å away has moved by over 1 Å. Its energy and levels include that rearrangement.", "In HSE06's charge +2 the atoms that have moved or rebonded reach nearly or right across the cell, so that form may need its own periodic images. A cell of twice the area gave no check of it.", "The defect may have further levels in its own layer's wider gap, since a charge whose orbital lies in the bands of Si can't be kept on it here.", "At a level outside the gap of Si, one of the two charges would in time give its carrier to those bands. It stays at the defect here, since this thin cell's gap is wider or its own atoms hold it."], "conventions": "Edges, levels and orbitals count from each functional's own valence edge of Si, where that layer comes nearest to the defect. A formation energy has the Fermi level there, and exchanges atoms with O₂ molecules. Atoms keep their numbers in the clean stack. The near atoms' places count from the defect's centre, with z across the layers. Each is at its periodic image nearest that, so a bond may cross the cell's edge. An IAO charge is an atom's charge in our DFT code's intrinsic atomic orbitals. A distortion includes any shift of whole layers against each other, which so small a cell can exaggerate.", "the_site_in_the_clean_stack_in_HSE06": {"atoms": [{"atom": "O223", "bonds_angstrom": ["Si 1.630", "Si 1.630"], "bond_angles_degrees": [154.4], "iao_charge": -0.91}], "distances_between_its_neighbours_angstrom": [3.18]}, "band_edges_eV": {"HSE06": {"Si": {"valence": 0.0, "conduction": 1.13}, "amorphous ZrO₂": {"valence": -3.3, "conduction": 1.77}, "amorphous SiO₂": {"valence": -3.82, "conduction": 3.66}}, "HISS": {"Si": {"valence": 0.0, "conduction": 1.41}, "amorphous ZrO₂": {"valence": -3.71, "conduction": 2.15}, "amorphous SiO₂": {"valence": -4.33, "conduction": 4.21}}, "TASK": {"Si": {"valence": 0.0, "conduction": 1.0}, "amorphous ZrO₂": {"valence": -3.06, "conduction": 1.61}, "amorphous SiO₂": {"valence": -3.59, "conduction": 4.9}}, "r²SCAN": {"Si": {"valence": 0.0, "conduction": 0.76}, "amorphous ZrO₂": {"valence": -2.84, "conduction": 1.16}, "amorphous SiO₂": {"valence": -3.23, "conduction": 3.13}}, "G₀W₀ from HSE06, in the bulk crystal, on HSE06's scale, with no like correction to the defect's levels": {"known_error": "G₀W₀'s edges aren't shown to be better than the hybrids'. It has no vertex terms or vibrations, its gap of Si is 1.41 eV, or 26% over the 1.12 measured at room temperature, and a start from r²SCAN made seven crystals' gaps 6 to 15% narrower.", "Si": {"valence": -0.55, "conduction": 0.86}}}, "lowest held charges as the Fermi level rises through the gap of Si": {"HSE06": ["0"], "HISS": ["+2", "0"], "TASK": ["0"], "r²SCAN": ["0"]}, "charge_transition_levels": [{"charges": "+2/+1", "eV": {"HSE06": 0.8, "HISS": 0.99, "TASK": -0.05, "r²SCAN": 0.23}, "against Si": {"in the gap": ["HSE06", "HISS", "r²SCAN"], "under the valence edge": ["TASK"]}, "in_HSE06": {"both_charges_can_be_the_lowest": false, "mass_weighted_distortion_angstrom_root_u": 14.5, "that without the shift of the whole Si against the rest": 11.7, "note": "The two charges differ in their bonds, so the distortion and any relaxation energy include that rebonding, which may have a barrier.", "from the edges of Si, eV": {"over_valence": 0.8, "under_conduction": 0.33}, "from the edges of amorphous ZrO₂, eV": {"over_valence": 4.1, "under_conduction": 0.97}, "from the edges of amorphous SiO₂, eV": {"over_valence": 4.62, "under_conduction": 2.86}}}, {"charges": "+2/0", "eV": {"HSE06": -0.1, "HISS": 0.1, "TASK": -0.79, "r²SCAN": -0.53}, "against Si": {"under the valence edge": ["HSE06", "TASK", "r²SCAN"], "in the gap": ["HISS"]}, "in_HSE06": {"both_charges_can_be_the_lowest": true, "mass_weighted_distortion_angstrom_root_u": 29.1, "note": "The two charges differ in their bonds, so the distortion and any relaxation energy include that rebonding, which may have a barrier.", "from the edges of Si, eV": {"over_valence": -0.1, "under_conduction": 1.23}, "from the edges of amorphous ZrO₂, eV": {"over_valence": 3.19, "under_conduction": 1.87}, "from the edges of amorphous SiO₂, eV": {"over_valence": 3.71, "under_conduction": 3.76}}}, {"charges": "+1/0", "eV": {"HSE06": -1.01, "HISS": -0.79, "TASK": -1.53, "r²SCAN": -1.28}, "against Si": {"under the valence edge": ["HSE06", "HISS", "TASK", "r²SCAN"]}, "in_HSE06": {"both_charges_can_be_the_lowest": false, "mass_weighted_distortion_angstrom_root_u": 23.1, "note": "The two charges differ in their bonds, so the distortion and any relaxation energy include that rebonding, which may have a barrier.", "from the edges of Si, eV": {"over_valence": -1.01, "under_conduction": 2.13}, "from the edges of amorphous ZrO₂, eV": {"over_valence": 2.29, "under_conduction": 2.77}, "from the edges of amorphous SiO₂, eV": {"over_valence": 2.81, "under_conduction": 4.66}, "eV in a cell of twice the area": -1.17}}], "U = E(q+1) + E(q−1) − 2E(q), in eV, by q": {"+1": {"HSE06": -1.81, "HISS": -1.78, "TASK": -1.48, "r²SCAN": -1.51}}, "charge_states": [{"charge": "+2", "formation_energy_eV": {"HSE06": 5.84, "HISS": 5.85, "r²SCAN": 6.82}, "in_HSE06": {"net_spin_moment_mu_B": 0, "atoms": [{"atom": "Si198", "bonds_angstrom": {"O280": 1.572, "O145": 1.632, "O288": 1.665, "O192": 1.703}, "bond_angles_degrees": [94.4, 106.0, 112.5, 112.8, 113.6, 115.5], "iao_charge": 1.73, "iao_charge_in_the_clean_stack": 1.77}, {"atom": "Si257", "bonds_angstrom": {"O177": 1.589, "O213": 1.597, "O117": 1.624, "O108": 1.77}, "bond_angles_degrees": [87.4, 101.8, 111.2, 111.5, 118.9, 124.0], "iao_charge": 1.82, "iao_charge_in_the_clean_stack": 1.83}, {"atom": "Zr123", "bonds_angstrom": {"O265": 2.02, "O261": 2.095, "O142": 2.096, "O218": 2.109, "O270": 2.17, "O247": 2.244}, "iao_charge": 1.63, "iao_charge_in_the_clean_stack": 1.64}, {"atom": "O193", "bonds_angstrom": {"Zr204": 1.96, "Zr174": 1.98}, "bond_angles_degrees": [131.3], "iao_charge": -0.76, "iao_charge_in_the_clean_stack": -0.81}, {"atom": "Zr136", "bonds_angstrom": {"O167": 1.922, "O226": 1.971, "O238": 2.063, "O165": 2.085, "O124": 2.206}, "iao_charge": 1.59, "iao_charge_in_the_clean_stack": 1.61}, {"atom": "O288", "bonds_angstrom": {"Si198": 1.665, "Zr204": 2.243, "Zr168": 2.557}, "bond_angles_degrees": [106.8, 121.7, 123.3], "iao_charge": -0.95, "iao_charge_in_the_clean_stack": -0.83}, {"atom": "Zr150", "bonds_angstrom": {"O247": 1.988, "O246": 2.055, "O248": 2.089, "O218": 2.113, "O261": 2.252, "O124": 2.383}, "iao_charge": 1.65, "iao_charge_in_the_clean_stack": 1.65}, {"atom": "O178", "bonds_angstrom": {"Si222": 1.586, "Zr250": 2.02}, "bond_angles_degrees": [124.5], "iao_charge": -0.88, "iao_charge_in_the_clean_stack": -0.91}], "distances_across_the_defect_angstrom": {"Si198–Si257": 6.19}, "new_bonds_angstrom": {"O108–Si257": 1.77, "O124–Zr150": 2.38, "Si198–O288": 1.67}, "broken_bonds_angstrom": {"Zr123–O193": 3.19, "Zr136–O288": 3.2, "Zr150–O178": 3.32, "Zr250–O258": 3.35}, "largest_move_of_a_host_atom_angstrom": {"within 5 Å": 1.94, "beyond": 1.04}, "included_correction_for_periodic_images_eV": 0.06, "near_atoms_angstrom": {"O117": [0.73, 0.17, 2.5], "Si257": [2.17, 0.55, 1.86], "O177": [2.39, 1.67, 0.75], "O280": [-0.44, -0.78, -2.89], "O209": [-1.83, -2.4, -0.69], "O192": [-0.83, 1.9, -2.48], "O112": [-1.71, -2.02, 2.16], "O213": [3.02, -0.76, 1.54], "O258": [2.81, -1.89, -0.8], "Si198": [-1.34, 0.46, -3.23], "Si228": [-1.98, -2.97, 0.85], "O145": [-2.78, 0.42, -2.47], "O161": [1.79, -3.08, 1.19], "Si131": [3.09, -2.2, 0.76], "Zr250": [0.58, -2.52, -3.21], "Si222": [3.33, -1.25, -2.18], "O178": [2.21, -1.34, -3.3], "Si7": [1.08, 0.59, 4.09], "Zr266": [-3.21, 2.36, -1.73], "O108": [2.51, 1.44, 3.35], "O288": [-1.48, 0.81, -4.85], "O248": [3.71, 1.34, -4.55], "Zr204": [-1.38, 3.04, -5.04], "O247": [1.03, 0.43, -6.17], "O226": [-4.73, -0.62, -4.33], "O165": [-2.39, -1.72, -5.99], "Zr168": [-0.64, -0.79, -6.66], "Zr150": [3.0, 0.19, -6.14], "O246": [3.11, -1.84, -6.41], "Zr136": [-4.07, -0.51, -6.19], "O261": [2.82, 2.32, -6.86], "O193": [-1.33, 3.46, -6.95], "O142": [-0.64, 0.67, -8.11], "Zr123": [1.15, 1.75, -7.99], "O167": [-5.08, -2.14, -6.31], "O124": [5.21, 0.92, -6.67], "O218": [2.61, 0.25, -8.22], "O238": [-3.47, 0.4, -7.94], "O270": [1.19, 3.91, -8.07], "Zr174": [-0.53, 4.98, -7.94], "O265": [1.44, 1.62, -9.98]}}}, {"charge": "+1", "formation_energy_eV": {"HSE06": 6.64, "HISS": 6.84, "r²SCAN": 7.05}, "in_HSE06": {"net_spin_moment_mu_B": 1, "atoms": [{"atom": "Si198", "bonds_angstrom": {"O280": 1.578, "O145": 1.63, "O288": 1.674, "O192": 1.693}, "bond_angles_degrees": [94.8, 106.1, 110.8, 112.4, 114.2, 116.1], "iao_charge": 1.73, "iao_charge_in_the_clean_stack": 1.77}, {"atom": "Si257", "bonds_angstrom": {"O177": 1.614, "O117": 1.631, "O213": 1.648}, "bond_angles_degrees": [106.6, 111.0, 111.0], "iao_charge": 1.37, "iao_charge_in_the_clean_stack": 1.83}, {"atom": "Zr123", "bonds_angstrom": {"O265": 2.032, "O218": 2.082, "O261": 2.087, "O142": 2.093, "O270": 2.183, "O247": 2.26}, "iao_charge": 1.62, "iao_charge_in_the_clean_stack": 1.64}, {"atom": "O193", "bonds_angstrom": {"Zr204": 1.961, "Zr174": 1.981}, "bond_angles_degrees": [131.5], "iao_charge": -0.76, "iao_charge_in_the_clean_stack": -0.81}, {"atom": "Zr136", "bonds_angstrom": {"O167": 1.947, "O226": 1.95, "O238": 2.076, "O124": 2.137, "O165": 2.141}, "iao_charge": 1.59, "iao_charge_in_the_clean_stack": 1.61}, {"atom": "O288", "bonds_angstrom": {"Si198": 1.674, "Zr204": 2.3, "Zr168": 2.555}, "bond_angles_degrees": [104.2, 120.9, 120.9], "iao_charge": -0.95, "iao_charge_in_the_clean_stack": -0.83}], "distances_across_the_defect_angstrom": {"Si198–Si257": 5.17}, "new_bonds_angstrom": {"O192–Zr204": 2.79, "Si198–O288": 1.67}, "broken_bonds_angstrom": {"Zr123–O193": 3.15, "Zr136–O288": 2.91}, "largest_move_of_a_host_atom_angstrom": {"within 5 Å": 1.92, "beyond": 0.94}, "hirshfeld_spins": {"Si257": 0.69}, "hyperfine_couplings_MHz": [{"atom": "Si257", "isotope": "Si-29", "isotropic": -1104.7, "principal_values": [-1218.9, -1047.8, -1047.5]}, {"atom": "O117", "isotope": "O-17", "isotropic": -98.5, "principal_values": [-114.2, -91.3, -90.1]}, {"atom": "O177", "isotope": "O-17", "isotropic": -84.3, "principal_values": [-100.9, -76.6, -75.5]}, {"atom": "O213", "isotope": "O-17", "isotropic": -47.0, "principal_values": [-73.7, -34.2, -33.2]}], "localised_orbitals": [{"eV": -0.97, "spin": "up", "filling": 1.0, "share_on_the_near_atoms": 0.64, "largest_shares": {"Si257": 0.43, "O213": 0.07}}], "included_correction_for_periodic_images_eV": -0.17, "near_atoms_angstrom": {"Si257": [1.58, 0.28, 1.02], "O117": [0.78, 0.22, 2.44], "O177": [2.32, 1.7, 0.83], "O280": [-0.37, -0.87, -2.88], "O213": [2.75, -0.88, 0.95], "O209": [-1.82, -2.46, -0.7], "O192": [-0.84, 1.76, -2.55], "O112": [-1.75, -2.0, 2.1], "Si198": [-1.37, 0.3, -3.23], "O258": [2.52, -2.16, -1.31], "O145": [-2.77, 0.26, -2.4], "O161": [1.62, -3.22, 0.85], "Si131": [2.87, -2.36, 0.33], "Si228": [-2.08, -2.99, 0.85], "Zr250": [0.65, -2.61, -3.15], "Si7": [1.17, 0.82, 3.93], "Zr266": [-3.2, 2.22, -1.71], "O288": [-1.61, 0.61, -4.86], "Zr204": [-1.4, 2.89, -5.03], "O247": [0.95, 0.3, -6.04], "O226": [-4.6, -0.72, -4.27], "O165": [-2.34, -1.92, -5.99], "Zr168": [-0.64, -0.94, -6.64], "Zr136": [-3.98, -0.53, -6.11], "O261": [2.83, 2.09, -6.62], "O193": [-1.28, 3.33, -6.94], "Zr123": [1.21, 1.62, -7.86], "O142": [-0.57, 0.54, -8.08], "O167": [-5.04, -2.16, -6.28], "O218": [2.63, 0.12, -8.05], "O124": [-5.46, 0.93, -6.55], "O238": [-3.37, 0.3, -7.91], "O270": [1.28, 3.8, -7.97], "Zr174": [-0.46, 4.86, -7.89], "O265": [1.52, 1.53, -9.86]}}, "change of HSE06's formation energy in a cell of twice the area, eV": 0.12, "higher_forms_without_the_electronic_search": {"r²SCAN": [{"eV_higher": 0.52, "net_spin_moment_mu_B": 1, "new_bonds_angstrom": {"O192–Zr204": 2.6, "Si198–O288": 1.68}}]}}, {"charge": "0", "formation_energy_eV": {"HSE06": 5.64, "HISS": 6.05, "r²SCAN": 5.77}, "in_HSE06": {"net_spin_moment_mu_B": 0, "atoms": [{"atom": "Si198", "bonds_angstrom": {"O280": 1.623, "O145": 1.633, "O192": 1.671, "Si257": 2.42}, "bond_angles_degrees": [95.5, 106.4, 108.6, 110.1, 113.4, 121.0], "iao_charge": 1.36, "iao_charge_in_the_clean_stack": 1.77}, {"atom": "Si257", "bonds_angstrom": {"O177": 1.618, "O117": 1.645, "O213": 1.652, "Si198": 2.42}, "bond_angles_degrees": [99.6, 106.5, 107.1, 107.5, 112.6, 122.2], "iao_charge": 1.36, "iao_charge_in_the_clean_stack": 1.83}, {"atom": "O145", "bonds_angstrom": {"Si198": 1.633, "Zr266": 1.998}, "bond_angles_degrees": [177.0], "iao_charge": -0.87, "iao_charge_in_the_clean_stack": -0.88}, {"atom": "Zr278", "bonds_angstrom": {"O157": 1.971, "O184": 2.02, "O235": 2.071, "O226": 2.1, "O191": 2.136, "O186": 2.179}, "iao_charge": 1.63, "iao_charge_in_the_clean_stack": 1.66}, {"atom": "O192", "bonds_angstrom": {"Si166": 1.628, "Si198": 1.671}, "bond_angles_degrees": [135.5], "iao_charge": -0.93, "iao_charge_in_the_clean_stack": -0.92}, {"atom": "Zr266", "bonds_angstrom": {"O155": 1.974, "O145": 1.998, "O184": 2.014, "O187": 2.043, "O219": 2.157}, "iao_charge": 1.7, "iao_charge_in_the_clean_stack": 1.7}], "distances_across_the_defect_angstrom": {"Si198–Si257": 2.42}, "new_bonds_angstrom": {"Zr126–O207": 2.29, "O162–Zr206": 2.44, "Si198–Si257": 2.42}, "broken_bonds_angstrom": {"O145–Zr278": 4.14, "O192–Zr266": 4.37}, "largest_move_of_a_host_atom_angstrom": {"within 5 Å": 1.93, "beyond": 1.7}, "included_correction_for_periodic_images_eV": 0.0, "near_atoms_angstrom": {"Si198": [0.13, 0.52, -1.26], "Si257": [1.36, 0.36, 0.82], "O145": [-1.32, 1.27, -1.32], "O280": [0.08, -0.88, -2.09], "O117": [0.61, 0.3, 2.28], "O213": [2.49, -0.85, 0.79], "O192": [1.22, 1.54, -2.01], "O177": [2.18, 1.75, 0.76], "O209": [-1.87, -2.38, -0.63], "O112": [-1.81, -1.95, 2.15], "Si131": [2.78, -2.34, 0.25], "O258": [2.55, -2.19, -1.4], "O161": [1.57, -3.24, 0.79], "Si228": [-2.15, -2.93, 0.89], "Zr250": [0.62, -2.53, -3.05], "Si7": [1.05, 0.83, 3.78], "Zr266": [-3.05, 2.25, -1.47], "O155": [-3.68, 1.81, 0.35], "Si166": [1.11, 2.88, -2.93], "O186": [3.95, 0.05, -1.95], "O157": [-4.55, -0.57, -0.19], "O235": [-3.8, -2.4, -2.42], "O219": [-2.75, 2.7, -3.55], "O184": [-4.69, 1.35, -2.22], "Zr278": [-4.89, -0.66, -2.13], "O191": [4.63, -2.12, -2.89], "O187": [-3.94, 4.07, -1.71], "O226": [-4.35, -0.73, -4.16]}}, "change of HSE06's formation energy in a cell of twice the area, eV": -0.04, "higher_forms_without_the_electronic_search": {"r²SCAN": [{"eV_higher": 0.35, "net_spin_moment_mu_B": 0, "new_bonds_angstrom": {"Si198–Si257": 2.54}, "broken_bonds_angstrom": {"O145–Zr278": 2.85}}, {"eV_higher": 2.42, "net_spin_moment_mu_B": 0, "new_bonds_angstrom": {"O192–Zr204": 2.45, "Si198–O288": 1.7}}]}}], "to_add_to_HSE06's_formation_energies_eV": {"with O from amorphous SiO₂ that is in equilibrium with the element Si": -4.29}, "agreement_of_the_functionals": {"formation_energies_of_one_sign": "3 of 3"}, "run_times": ["r²SCAN relaxation in our DFT code, 14 runs (288 to 289 atoms): 106 to 2,470 s each on 16 vCPUs (AMD EPYC, Intel Xeon, Intel Xeon 6975P-C).", "search of the defect's forms with the learned potential PET-MAD, 2 runs (288 atoms): 444 to 487 s each on 16 vCPUs (AMD EPYC).", "r²SCAN single point with a search for lower states in our DFT code, 4 runs (288 to 289 atoms): 267 to 416 s each on 16 vCPUs (AMD EPYC).", "r²SCAN rough single points on the proposed forms in our DFT code, 2 runs (288 atoms): 125 to 142 s each on 16 vCPUs (AMD EPYC).", "relaxations with a learned potential, and not DFT, 6 runs (288 atoms): 7 to 15 s each on one shared H100.", "HSE06 relaxation in our DFT code, 4 runs (288 to 289 atoms): 343 to 1,029 s each on 32 vCPUs (AMD EPYC, AMD EPYC 9755, Intel Xeon).", "HSE06 single point with a search for lower states in our DFT code, 4 runs (288 to 289 atoms): 1,065 to 2,543 s each on 32 vCPUs (AMD EPYC, Intel Xeon).", "HISS single point with a search for lower states in our DFT code, 3 runs (288 atoms): 68 to 79 s each on one H100.", "HISS single point with a search for lower states in our DFT code (289 atoms): 1,199 s on 32 vCPUs (AMD EPYC).", "TASK single point with a search for lower states in our DFT code, 3 runs (288 atoms): 18 to 19 s each on one H100.", "TASK single point with a search for lower states in our DFT code (289 atoms): 371 s on 16 vCPUs (AMD EPYC).", "r²SCAN relaxation in our DFT code (289 atoms): 14 s on one H100.", "HSE06 relaxation in our DFT code, 4 runs (577 to 578 atoms): 58 to 182 s each on one H100."]}